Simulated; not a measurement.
{"formula": "Cs2CaMgP2", "space_group": "P-4m2", "property": "orbital make-up of the electronic states", "method": {"name": "r²SCAN+rVV10, with Löwdin's projections of the states", "program": "our DFT code", "known_error": "In our tests on 61 crystals, our DFT code and VASP agreed within 0.05 eV on a centre and 1 point on a share nine times in ten, but another choice of orbitals often changes a share by 10 to 60% of itself, and typically moves a centre by 0.1 eV, or by 0.3 for an early metal's d and 0.7 for a metal's p."}, "notes": ["Our DFT code projects the states on free atoms' orbitals, made orthogonal by Löwdin's method, and our own script averages over energy, so counts and shares are approximate.", "A shell's centre is the mean energy of the middle 80% of its filled states, over all its element's atoms, and its marks are the means around their 10% and 90% points. Its count includes its share of the bonds, so a formally empty shell has one too.", "Energies are from the valence-band top, and states are counted down to −17 eV. A shell may have gaps between its marks, so its centre is a mean and needn't be a level. Weight in a distant band can pull a mark far out, and the centre too.", "The shares of the highest filled and the lowest empty state are means over any states that are degenerate with them. Those within 0.3 eV can differ, since a flatter band nearby can outweigh that state.", "The empty d shell of Ca is projected on for the shares, and not for the counts.", "The empty d shell of Cs isn't projected on, so the other atoms' shares take in part of that weight.", "The d shell of Ca is wide enough to take in part of the neighbours' states, so its weight in the filled states can be too high.", "These states are calculated without spin–orbit coupling, which would split Cs 5p.", "The remaining notes are on the crystal's structure and ground state.", "The gap in r²SCAN+rVV10 is typically 20 to 30% too narrow, by our tests."], "caution": "Some of these results are doubtful; see the notes after them.", "structure": {"cell": {"a": 4.774, "c": 8.196}, "sites": [["Cs", "2g", 0, 0.5, 0.3677], ["Ca", "1a", 0, 0, 0], ["Mg", "1b", 0.5, 0.5, 0], ["P", "2g", 0, 0.5, 0.8268]], "relaxed_in": "r²SCAN+rVV10", "starting_structure": "a calculated one from the Open Quantum Materials Database"}, "values": {"filled_shells": {"Cs 5p": {"electrons_per_atom": 5.9, "centre_eV": -9.16, "lower_mark_eV": -9.7, "upper_mark_eV": -8.5}, "P 3p": {"electrons_per_atom": 4.9, "centre_eV": -0.68, "lower_mark_eV": -1.9, "upper_mark_eV": -0.1}}, "shares_within_0.3_eV_of_the_valence_band_top_percent": {"P 3p": 84, "Ca 3d": 10, "the rest": 7}, "shares_within_0.3_eV_of_the_conduction_band_bottom_percent": {"Ca 3d": 5, "P 3p": 4, "the rest": 91}, "shares_of_the_highest_filled_state_percent": {"P 3p": 87, "Ca 3d": 6, "the rest": 7}, "shares_of_the_lowest_empty_state_percent": {"Ca 3d": 5, "P 3p": 3, "the rest": 92}}, "ground_state": {"method": "r²SCAN+rVV10", "program": "our DFT code", "energy_above_hull_meV_per_atom": 22, "magnetic_order": "none"}, "notes_on_the_results": {"notes": ["The highest energy at which Cs 5p holds most of the states is −8.75 eV, and the next band begins 0.15 eV above that.", "The rest of the states lies in shells that aren't named, such as most elements' outer s, or in no orbital, as between the atoms. At the conduction-band bottom it is so large that the named shells are a poor description. Most metals' empty p shells aren't projected on, so their neighbours' counts and shares take in part of that weight.", "The remaining notes are on the crystal's structure and ground state.", "The crystal's relaxation moved far from the starting structure.", "The crystal's strongest bonds, judged by their lengths, formed layers before its relaxation, and now form a three-dimensional network."]}, "run_times": {"this_property": ["Our DFT code, r²SCAN+rVV10 single point with density of states, 2 runs (6 atoms, 108 k-points, 1,008-point k-mesh for the density of states): 16 to 17 s each on 16 vCPUs (Intel Xeon).", "Of these, the runs added for the analysis of the shells (methods run: r²SCAN+rVV10) used 4.5 vCPU-minutes.", "Of these, the runs added for the analysis of the band edges (methods run: r²SCAN+rVV10) used 4.3 vCPU-minutes.", "A calculation may also rest on runs that weren't added for it."]}}